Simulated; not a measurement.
{"formula": "Ag2SnTeS2", "space_group": "Imm2", "property": "electronic permittivity and Born charges", "method": {"name": "HSE06 perturbation theory, with the ions held, on the structure from r²SCAN+rVV10", "program": "dft", "known_error": "In our tests of HSE06 on 19 crystals without moments, the electronic permittivity was typically 2% from the measured one, and at worst 35% too low."}, "notes": ["The structure's stability wasn't tested in HSE06.", "The values leave out spin–orbit coupling.", "The remaining notes are on the crystal's structure and ground state.", "r²SCAN+rVV10 puts Cu's and Ag's filled d levels too high, so such a compound's gap is typically 0.6 to 1.1 eV too narrow, and can close."], "caution": "Some of these results are doubtful; see the notes after them.", "values": {"electronic_permittivity": null, "refractive_index": null, "principal_refractive_indices": null, "birefringence": null, "reflectance_below_the_gap": null, "electronic_polarisability_Å3_per_formula_unit": null, "electronic_permittivity_tensor": null, "born_charges_e": null}, "structure": {"cell": {"a": 4.295, "b": 12.346, "c": 6.053}, "sites": [["Ag", "4d", 0, 0.3155, 0], ["Sn", "2a", 0, 0, 0.0825], ["Te", "2b", 0, 0.5, 0.284], ["S", "4d", 0, 0.1661, 0.286]], "relaxed_in": "r²SCAN+rVV10", "starting_structure": "a calculated one, made by putting other elements into a structure from the Materials Project or the Crystallography Open Database and relaxing it with the learned potential PET-OMat"}, "ground_state": {"method": "r²SCAN+rVV10", "program": "dft", "energy_above_hull_meV_per_atom": 67, "magnetic_order": "none"}, "notes_on_the_results": {"notes": ["The numbers that follow are only as calculated, and are too unsure to count as results. The response to a field didn't converge with the k-points of our usual mesh, and no finer one was run.", "Electronic permittivity ε∞, with the ions held: 7.62 along a, 6.75 along b and 7.11 along c, with a mean of 7.16. Well below the gap and above the vibrations, the mean gives a refractive index of 2.675, and the birefringence is 0.162.", "Born charges in e, as means over directions: Ag +1.17, Sn +3.03 (principal values +2.66, +2.82 and +3.60), Te −1.41 (principal values −2.49, −1.09 and −0.63), S −1.98 (principal values −2.46, −1.75 and −1.74).", "Where the gap without exact exchange is narrow or closed, as it is here, HSE06's electronic permittivity can be far off."]}, "run_times": {"this_property": ["HSE06 single point (6 atoms, 48 k-points): 13 s on 16 vCPUs (AMD EPYC).", "HSE06 DFPT permittivity and Born charges with their ground state (6 atoms, 48 k-points): 10 min on 16 vCPUs (AMD EPYC).", "Together these used 2.7 vCPU-hours."]}}